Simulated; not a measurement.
{"material": "Nb on AlN(10-10)", "family": "contacts to nitride semiconductors", "design": {"semiconductor": "AlN", "face": "(10-10)", "contact": "Nb"}, "name": "Nb on AlN(10-10)", "semiconductor": "AlN", "semiconductor_face": "(10-10)", "contact": "Nb", "contact_structure": "bcc", "contact_space_group": "Im-3m", "spin": "none, so any magnetic order is left out", "terminating_element": null, "segregated_element": null, "method": "Periodic cells of alternating semiconductor and contact, each with two interfaces and its own orientation of the contact, which takes the strain. The learned potential PET-MAD chose each cell's endings and arrangement. Our DFT code then relaxed all but the semiconductor's middle in r²SCAN (PAW, 480 eV). A barrier joins r²SCAN's Fermi level to the bulk's HSE06 band edges through the electrostatic potential in that middle, with spin–orbit coupling in the valence edge. It and the interface energy are means of the cell's two interfaces. The interface energy is against the bulk semiconductor and the strained contact, whose strain energy is the learned potential's, at the chemical potentials given, which are in the middle of any range that is left free, and against the pure element for any added atoms. That with no reservoir has each cell at the potentials that favour it least, of those that the two crystals allow. A relaxation has settled once its forces are under 0.12 eV/Å and the next step promises under 0.03 eV, or once they are under 0.35 eV/Å and two steps have gained under 0.03 eV.", "check_against_measurements": {"summary": "This method failed its comparison with measurements on such contacts. Against published electron barriers of 13 contacts on GaN and AlN, it was 1.16 eV off (root mean square), though studies of n-type and p-type layers differ by more than that among themselves. Within one study, the difference between two contacts was 1.00 eV off, which is worse than the 0.42 eV of predicting none. AlGaN₂, BN, most compounds and interface energies are unchecked. That comparison came before the search was made to favour stoichiometric faces, and a rerun of most of its cases was still worse than predicting none. The calculated gaps of GaN and AlN are 3.15 and 5.61 eV, against a measured 3.43 (Liu et al., MRS Proceedings) and 6.02 (Physical Review B 82, 075208, 2010). So these values are this method's, and aren't known to be a real contact's.", "properties": {}}, "notes": ["every interface is clean and at 0 K; the search lets the outer 3 to 4 Å of each crystal mix, which for a reactive metal can take up most or all of the contact, as that may be only 11 Å thick", "the search is short and can miss the lowest arrangement, and the barriers have no image lowering or band bending", "the k-mesh is shifted to leave out the zone's centre, so states at a band's very edge aren't sampled; a negative barrier means that the Fermi level lies in the band, and its size is rough", "VASP supplied the band edges' small steps from the k-mesh to the true extrema, and the spin–orbit shift", "in choosing the cells, any more or less N than a stoichiometric face has was priced at whichever end of the semiconductor's range of chemical potentials favours it least"], "electron_barrier_eV": 2.59, "hole_barrier_eV": 3.02, "hse06_band_gap_eV": 5.61, "interface_energy_J_per_m2": 2.04, "interface_energy_with_no_reservoir_J_per_m2": 2.04, "values_are": "means over the cells", "cells_without_a_result": 0, "barrier_standard_error_eV": 0.14, "barrier_standard_error_is": "from the 0.27 eV by which such a contact's cells usually scatter", "chemical_potentials_against_the_elements_eV": {"Al": -1.63, "N": -1.63, "Nb": 0.0}, "cells": [{"contact_face": "(110)", "contact_strains_percent": [6.5, -5.9], "area_angstrom2": 30.9, "formula": "Al36N36Nb24", "electron_barrier_eV": 2.65, "hole_barrier_eV": 2.96, "interface_energy_J_per_m2": 1.91, "k_mesh": [6, 6, 1], "largest_force_eV_per_angstrom": 0.087, "relaxation_settled": true, "thickest_mixed_layer_angstrom": 0.0, "contact_atoms": 24, "contact_atoms_over_3.6_angstrom_from_the_semiconductors": 16, "structure_from_the_learned_potential": {"lattice_angstrom": [[3.106, 4.974, 0.0], [-3.106, 4.974, 0.0], [0.015, 2.493, 38.672]], "species": ["Nb", "Nb", "Nb", "Nb", "Nb", "Nb", "Nb", "Nb", "Al", "Al", "N", "N", "N", "N", "Al", "Al", "Al", "Al", "N", "N", "N", "N", "Al", "Al", "Al", "N", "Al", "N", "Al", "N", "Al", "N", "Al", "N", "Al", "N", "Al", "N", "Al", "N", "Al", "N", "Al", "N", "Al", "N", "Al", "N", "Al", "N", "Al", "N", "Al", "N", "Al", "N", "Al", "N", "Al", "N", "Al", "N", "Al", "N", "Al", "Al", "N", "N", "N", "Al", "Al", "N", "Al", "Al", "N", "N", "N", "N", "Al", "Al", "Nb", "Nb", "Nb", "Nb", "Nb", "Nb", "Nb", "Nb", "Nb", "Nb", "Nb", "Nb", "Nb", "Nb", "Nb", "Nb"], "cartesian_positions_angstrom": [[-0.001, 5.475, -15.849], [-0.001, 0.501, -15.849], [-1.555, 2.992, -15.828], [1.551, 2.992, -15.828], [-1.553, 5.489, -13.651], [1.553, 5.489, -13.651], [-0.0, 2.989, -13.24], [-0.0, 7.962, -13.24], [-0.001, 5.005, -11.202], [-0.001, 9.978, -11.202], [-0.0, 3.104, -11.176], [-0.0, 8.078, -11.176], [1.551, 5.584, -10.324], [-1.554, 5.584, -10.324], [-1.553, 7.472, -10.313], [1.552, 7.472, -10.313], [-1.554, 4.973, -8.5], [1.552, 4.973, -8.5], [1.552, 3.079, -8.527], [-1.554, 3.079, -8.527], [-0.001, 0.596, -7.629], [-0.001, 5.569, -7.629], [-0.001, 2.494, -7.616], [-0.001, 7.467, -7.616], [0.0, 4.985, -5.817], [-0.0, 3.087, -5.837], [0.0, 0.012, -5.817], [-0.0, 8.061, -5.837], [-1.553, 2.501, -4.931], [1.553, 5.576, -4.931], [1.553, 2.501, -4.931], [-1.553, 5.576, -4.931], [1.553, 4.988, -3.138], [1.553, 3.089, -3.138], [-1.553, 4.988, -3.138], [-1.553, 3.089, -3.138], [0.0, 2.501, -2.242], [0.0, 0.602, -2.242], [0.0, 7.475, -2.242], [0.0, 5.576, -2.242], [0.0, 0.014, -0.448], [0.0, 8.062, -0.448], [0.0, 4.988, -0.448], [0.0, 3.089, -0.448], [1.553, 2.501, 0.448], [-1.553, 5.576, 0.448], [-1.553, 2.501, 0.448], [1.553, 5.576, 0.448], [-1.553, 4.988, 2.242], [-1.553, 3.089, 2.242], [1.553, 4.988, 2.242], [1.553, 3.089, 2.242], [0.0, 7.475, 3.138], [0.0, 5.576, 3.138], [0.0, 2.501, 3.138], [0.0, 0.602, 3.138], [0.0, 4.988, 4.931], [0.0, 3.089, 4.931], [0.0, 0.014, 4.931], [0.0, 8.062, 4.931], [-1.553, 2.5, 5.817], [1.553, 5.576, 5.836], [1.553, 2.5, 5.817], [-1.553, 5.576, 5.836], [1.553, 4.983, 7.616], [-1.552, 4.983, 7.616], [1.554, 3.085, 7.629], [-1.552, 3.085, 7.629], [0.0, 0.595, 8.528], [0.001, 2.489, 8.499], [0.001, 7.463, 8.499], [0.0, 5.569, 8.528], [0.001, 9.962, 10.313], [0.001, 4.988, 10.313], [0.001, 3.1, 10.323], [0.001, 8.074, 10.323], [-1.552, 5.595, 11.177], [1.554, 5.595, 11.177], [-1.552, 7.498, 11.203], [1.554, 7.498, 11.203], [1.554, 5.475, 13.238], [-1.552, 5.475, 13.238], [0.0, 7.977, 13.658], [0.0, 3.004, 13.658], [0.002, 0.51, 15.838], [0.002, 5.483, 15.838], [1.557, 2.994, 15.857], [-1.549, 2.994, 15.857], [0.008, 2.996, 18.161], [1.561, 5.483, 18.174], [-1.545, 5.483, 18.174], [0.008, 7.97, 18.161], [-1.542, 2.996, 20.519], [0.012, 5.484, 20.506], [0.012, 0.51, 20.506], [1.564, 2.996, 20.519]]}, "structure_relaxed_in_r2scan": {"lattice_angstrom": [[3.106, 4.974, 0.0], [-3.106, 4.974, 0.0], [0.014, 2.479, 38.649]], "species": ["Nb", "Nb", "Nb", "Nb", "Nb", "Nb", "Nb", "Nb", "Al", "Al", "N", "N", "N", "N", "Al", "Al", "Al", "Al", "N", "N", "N", "N", "Al", "Al", "Al", "N", "Al", "N", "Al", "N", "Al", "N", "Al", "N", "Al", "N", "Al", "N", "Al", "N", "Al", "N", "Al", "N", "Al", "N", "Al", "N", "Al", "N", "Al", "N", "Al", "N", "Al", "N", "Al", "N", "Al", "N", "Al", "N", "Al", "N", "Al", "Al", "N", "N", "N", "Al", "Al", "N", "Al", "Al", "N", "N", "N", "N", "Al", "Al", "Nb", "Nb", "Nb", "Nb", "Nb", "Nb", "Nb", "Nb", "Nb", "Nb", "Nb", "Nb", "Nb", "Nb", "Nb", "Nb"], "cartesian_positions_angstrom": [[-0.001, 5.494, -15.879], [-0.001, 0.521, -15.879], [-1.554, 3.009, -15.822], [1.552, 3.009, -15.822], [-1.553, 5.506, -13.726], [1.553, 5.506, -13.726], [-0.0, 2.987, -13.221], [-0.0, 7.961, -13.221], [-0.0, 5.047, -11.245], [-0.0, 10.02, -11.245], [-0.0, 3.126, -11.165], [-0.0, 8.099, -11.165], [1.553, 5.602, -10.305], [-1.553, 5.602, -10.305], [-1.553, 7.482, -10.318], [1.553, 7.482, -10.318], [-1.553, 4.986, -8.52], [1.553, 4.986, -8.52], [1.553, 3.092, -8.517], [-1.553, 3.092, -8.517], [-0.0, 0.603, -7.622], [-0.0, 5.576, -7.622], [-0.0, 2.502, -7.625], [-0.0, 7.475, -7.625], [-0.0, 4.988, -5.83], [-0.0, 3.089, -5.827], [-0.0, 0.014, -5.83], [-0.0, 8.062, -5.827], [-1.553, 2.501, -4.931], [1.553, 5.576, -4.931], [1.553, 2.501, -4.931], [-1.553, 5.576, -4.931], [1.553, 4.988, -3.138], [1.553, 3.089, -3.138], [-1.553, 4.988, -3.138], [-1.553, 3.089, -3.138], [0.0, 2.501, -2.242], [0.0, 0.602, -2.242], [0.0, 7.475, -2.242], [0.0, 5.576, -2.242], [0.0, 0.014, -0.448], [0.0, 8.062, -0.448], [0.0, 4.988, -0.448], [0.0, 3.089, -0.448], [1.553, 2.501, 0.448], [-1.553, 5.576, 0.448], [-1.553, 2.501, 0.448], [1.553, 5.576, 0.448], [-1.553, 4.988, 2.242], [-1.553, 3.089, 2.242], [1.553, 4.988, 2.242], [1.553, 3.089, 2.242], [0.0, 7.475, 3.138], [0.0, 5.576, 3.138], [0.0, 2.501, 3.138], [0.0, 0.602, 3.138], [0.0, 4.988, 4.931], [0.0, 3.089, 4.931], [0.0, 0.014, 4.931], [0.0, 8.062, 4.931], [-1.553, 2.5, 5.83], [1.553, 5.575, 5.828], [1.553, 2.5, 5.83], [-1.553, 5.575, 5.828], [1.553, 4.987, 7.625], [-1.553, 4.987, 7.625], [1.553, 3.088, 7.623], [-1.553, 3.088, 7.623], [0.0, 0.603, 8.518], [0.0, 2.497, 8.521], [0.0, 7.471, 8.521], [0.0, 5.576, 8.518], [0.0, 9.966, 10.319], [0.0, 4.992, 10.319], [0.0, 3.112, 10.307], [0.0, 8.086, 10.307], [-1.553, 5.61, 11.166], [1.553, 5.61, 11.166], [-1.552, 7.531, 11.246], [1.553, 7.531, 11.246], [1.554, 5.47, 13.222], [-1.552, 5.47, 13.222], [0.001, 7.989, 13.728], [0.001, 3.016, 13.728], [0.002, 0.517, 15.824], [0.002, 5.49, 15.824], [1.555, 3.002, 15.88], [-1.551, 3.002, 15.88], [0.005, 3.005, 18.149], [1.559, 5.493, 18.158], [-1.547, 5.493, 18.158], [0.005, 7.978, 18.149], [-1.542, 3.004, 20.502], [0.01, 5.492, 20.493], [0.01, 0.519, 20.493], [1.564, 3.004, 20.502]]}}, {"contact_face": "(110)", "contact_strains_percent": [2.8, -2.6], "area_angstrom2": 61.8, "formula": "Al72N72Nb48", "electron_barrier_eV": 2.71, "hole_barrier_eV": 2.9, "interface_energy_J_per_m2": 2.05, "k_mesh": [4, 4, 1], "largest_force_eV_per_angstrom": 0.085, "relaxation_settled": true, "thickest_mixed_layer_angstrom": 0.0, "contact_atoms": 48, "contact_atoms_over_3.6_angstrom_from_the_semiconductors": 32, "structure_from_the_learned_potential": {"lattice_angstrom": [[3.106, 4.974, 0.0], [-9.318, 4.974, 0.0], [0.188, 2.784, 38.937]], "species": ["Nb", "Nb", "Nb", "Nb", "Nb", "Nb", "Nb", "Nb", "Nb", "Nb", "Nb", "Nb", "Nb", "Nb", "Nb", "Nb", "Al", "Al", "Al", "Al", "N", "N", "N", "N", "N", "N", "N", "Al", "N", "Al", "Al", "Al", "Al", "N", "Al", "N", "Al", "N", "Al", "N", "N", "N", "N", "N", "Al", "Al", "Al", "Al", "Al", "N", "Al", "N", "Al", "N", "Al", "N", "Al", "N", "Al", "N", "Al", "N", "Al", "N", "Al", "N", "Al", "N", "Al", "N", "Al", "N", "Al", "N", "Al", "N", "Al", "N", "Al", "N", "Al", "N", "Al", "N", "Al", "N", "Al", "N", "Al", "N", "Al", "N", "Al", "N", "Al", "N", "Al", "N", "Al", "N", "Al", "N", "Al", "N", "Al", "N", "Al", "N", "Al", "N", "Al", "N", "Al", "N", "Al", "N", "Al", "N", "Al", "N", "Al", "N", "Al", "N", "Al", "N", "Al", "N", "Al", "Al", "Al", "Al", "N", "N", "N", "N", "N", "Al", "N", "Al", "Al", "N", "N", "Al", "Al", "Al", "Al", "N", "Al", "N", "N", "N", "N", "N", "N", "N", "Al", "Al", "Al", "Al", "Nb", "Nb", "Nb", "Nb", "Nb", "Nb", "Nb", "Nb", "Nb", "Nb", "Nb", "Nb", "Nb", "Nb", "Nb", "Nb", "Nb", "Nb", "Nb", "Nb", "Nb", "Nb", "Nb", "Nb", "Nb", "Nb", "Nb", "Nb", "Nb", "Nb", "Nb", "Nb"], "cartesian_positions_angstrom": [[-5.824, 6.19, -15.986], [-0.384, 4.679, -15.964], [-2.022, 2.231, -15.913], [0.739, 1.714, -15.914], [-3.094, 5.426, -15.939], [-4.663, 2.947, -15.882], [-4.187, 8.633, -15.876], [2.365, 4.188, -15.882], [-4.807, 5.197, -13.774], [-7.848, 5.347, -13.749], [-1.407, 5.711, -13.729], [1.628, 5.608, -13.721], [0.11, 3.069, -13.235], [-2.954, 3.17, -13.232], [-6.278, 7.826, -13.213], [-3.263, 7.72, -13.196], [-6.223, 9.952, -11.233], [-6.236, 4.965, -11.23], [0.017, 5.043, -11.219], [-3.105, 5.092, -11.204], [0.018, 3.14, -11.183], [-3.087, 3.182, -11.184], [-6.228, 8.04, -11.17], [-3.123, 8.022, -11.164], [1.567, 5.611, -10.334], [-7.782, 5.553, -10.331], [-1.529, 5.623, -10.326], [-1.54, 2.528, -10.325], [-4.691, 5.562, -10.319], [-4.635, 2.533, -10.313], [-7.778, 7.444, -10.307], [-4.685, 7.447, -10.287], [1.555, 4.981, -8.513], [-1.549, 3.095, -8.536], [-1.547, 4.99, -8.508], [1.55, 3.081, -8.532], [-7.772, 4.966, -8.502], [-4.656, 3.086, -8.524], [-4.664, 4.974, -8.495], [-4.666, 8.047, -8.517], [-3.105, 5.573, -7.632], [0.006, 5.577, -7.632], [-0.003, 0.599, -7.631], [-6.221, 5.568, -7.627], [-3.1, 2.503, -7.618], [-0.003, 2.499, -7.618], [-3.104, 7.47, -7.615], [-6.22, 7.466, -7.61], [-3.105, 4.987, -5.82], [-3.105, 3.089, -5.837], [0.001, 4.988, -5.822], [-0.0, 3.089, -5.838], [-6.213, 4.985, -5.818], [-3.106, 8.061, -5.835], [-0.001, 0.014, -5.82], [-6.213, 8.062, -5.834], [-4.659, 2.501, -4.931], [-1.553, 5.576, -4.931], [-1.553, 2.501, -4.931], [1.553, 5.576, -4.931], [-4.659, 7.475, -4.931], [-4.659, 5.576, -4.931], [1.553, 2.501, -4.931], [-7.765, 5.576, -4.931], [-1.553, 4.988, -3.138], [-1.553, 3.089, -3.138], [1.553, 4.988, -3.138], [1.553, 3.089, -3.138], [-4.659, 4.988, -3.138], [-4.659, 3.089, -3.138], [-7.765, 4.988, -3.138], [-4.659, 8.062, -3.138], [-3.106, 2.501, -2.242], [0.0, 5.576, -2.242], [0.0, 2.501, -2.242], [0.0, 0.602, -2.242], [-3.106, 7.475, -2.242], [-3.106, 5.576, -2.242], [-6.212, 7.475, -2.242], [-6.212, 5.576, -2.242], [0.0, 4.988, -0.448], [0.0, 3.089, -0.448], [0.0, 0.014, -0.448], [-6.212, 8.062, -0.448], [-3.106, 4.988, -0.448], [-3.106, 3.089, -0.448], [-6.212, 4.988, -0.448], [-3.106, 8.062, -0.448], [-1.553, 2.501, 0.448], [1.553, 5.576, 0.448], [1.553, 2.501, 0.448], [-7.765, 5.576, 0.448], [-4.659, 2.501, 0.448], [-1.553, 5.576, 0.448], [-4.659, 7.475, 0.448], [-4.659, 5.576, 0.448], [1.553, 4.988, 2.242], [1.553, 3.089, 2.242], [-7.765, 4.988, 2.242], [-4.659, 8.062, 2.242], [-1.553, 4.988, 2.242], [-1.553, 3.089, 2.242], [-4.659, 4.988, 2.242], [-4.659, 3.089, 2.242], [0.0, 2.501, 3.138], [0.0, 0.602, 3.138], [-6.212, 7.475, 3.138], [-6.212, 5.576, 3.138], [-3.106, 2.501, 3.138], [0.0, 5.576, 3.138], [-3.106, 7.475, 3.138], [-3.106, 5.576, 3.138], [0.0, 0.014, 4.931], [-6.212, 8.062, 4.931], [-6.212, 4.988, 4.931], [-3.106, 8.062, 4.931], [0.0, 4.988, 4.931], [0.0, 3.089, 4.931], [-3.106, 4.988, 4.931], [-3.106, 3.089, 4.931], [1.554, 2.501, 5.82], [-7.764, 5.577, 5.836], [-4.658, 7.476, 5.822], [-4.66, 5.577, 5.838], [-1.554, 2.499, 5.818], [1.553, 5.575, 5.835], [-4.659, 2.502, 5.82], [-1.555, 5.576, 5.834], [-1.559, 4.981, 7.61], [1.556, 4.985, 7.615], [-4.66, 4.988, 7.618], [-7.757, 4.991, 7.619], [-1.559, 3.083, 7.627], [-4.66, 3.088, 7.63], [-4.65, 8.066, 7.631], [1.556, 3.088, 7.632], [-0.005, 5.564, 8.517], [-0.003, 2.49, 8.494], [0.004, 0.602, 8.524], [-3.11, 2.482, 8.501], [-6.203, 7.48, 8.508], [-3.107, 5.57, 8.532], [-6.207, 5.584, 8.536], [-3.102, 7.469, 8.512], [-0.023, 4.964, 10.288], [-3.117, 4.959, 10.306], [-9.291, 5.024, 10.314], [-0.027, 3.08, 10.317], [-6.198, 5.016, 10.325], [-6.184, 8.113, 10.326], [-3.121, 3.068, 10.33], [-3.09, 8.098, 10.333], [1.538, 5.543, 11.164], [-1.568, 5.556, 11.17], [-7.744, 5.672, 11.186], [-4.64, 5.627, 11.181], [1.558, 2.61, 11.204], [-4.64, 7.532, 11.219], [-1.574, 2.487, 11.228], [-1.562, 7.469, 11.233], [1.394, 5.239, 13.194], [-1.622, 5.332, 13.211], [-7.6, 5.66, 13.233], [-4.552, 5.545, 13.23], [-3.033, 8.086, 13.725], [-6.063, 8.21, 13.733], [-3.189, 2.85, 13.756], [-0.144, 2.713, 13.777], [-2.298, 6.657, 15.889], [-0.005, 0.454, 15.884], [0.47, 6.131, 15.888], [1.563, 2.931, 15.944], [-3.925, 4.185, 15.918], [-6.689, 4.702, 15.914], [-5.049, 7.15, 15.96], [-1.168, 3.69, 15.997], [-7.192, 6.301, 18.297], [-5.654, 8.805, 18.288], [0.985, 4.519, 18.297], [-1.741, 5.123, 18.278], [-4.477, 5.693, 18.273], [-0.552, 2.012, 18.301], [-3.288, 2.624, 18.284], [-2.93, 8.186, 18.276], [1.572, 2.939, 20.667], [0.009, 0.465, 20.668], [0.38, 6.008, 20.668], [-2.345, 6.609, 20.644], [-5.024, 7.294, 20.65], [-1.178, 3.528, 20.66], [-3.916, 4.141, 20.649], [-6.593, 4.829, 20.653]]}, "structure_relaxed_in_r2scan": {"lattice_angstrom": [[3.106, 4.974, 0.0], [-9.318, 4.974, 0.0], [0.166, 2.764, 38.865]], "species": ["Nb", "Nb", "Nb", "Nb", "Nb", "Nb", "Nb", "Nb", "Nb", "Nb", "Nb", "Nb", "Nb", "Nb", "Nb", "Nb", "Al", "Al", "Al", "Al", "N", "N", "N", "N", "N", "N", "N", "Al", "N", "Al", "Al", "Al", "Al", "N", "Al", "N", "Al", "N", "Al", "N", "N", "N", "N", "N", "Al", "Al", "Al", "Al", "Al", "N", "Al", "N", "Al", "N", "Al", "N", "Al", "N", "Al", "N", "Al", "N", "Al", "N", "Al", "N", "Al", "N", "Al", "N", "Al", "N", "Al", "N", "Al", "N", "Al", "N", "Al", "N", "Al", "N", "Al", "N", "Al", "N", "Al", "N", "Al", "N", "Al", "N", "Al", "N", "Al", "N", "Al", "N", "Al", "N", "Al", "N", "Al", "N", "Al", "N", "Al", "N", "Al", "N", "Al", "N", "Al", "N", "Al", "N", "Al", "N", "Al", "N", "Al", "N", "Al", "N", "Al", "N", "Al", "N", "Al", "Al", "Al", "Al", "N", "N", "N", "N", "N", "Al", "N", "Al", "Al", "N", "N", "Al", "Al", "Al", "Al", "N", "Al", "N", "N", "N", "N", "N", "N", "N", "Al", "Al", "Al", "Al", "Nb", "Nb", "Nb", "Nb", "Nb", "Nb", "Nb", "Nb", "Nb", "Nb", "Nb", "Nb", "Nb", "Nb", "Nb", "Nb", "Nb", "Nb", "Nb", "Nb", "Nb", "Nb", "Nb", "Nb", "Nb", "Nb", "Nb", "Nb", "Nb", "Nb", "Nb", "Nb"], "cartesian_positions_angstrom": [[-5.8, 6.201, -15.997], [-0.386, 4.716, -15.975], [-1.993, 2.272, -15.92], [0.762, 1.723, -15.906], [-3.069, 5.457, -15.962], [-4.644, 2.97, -15.87], [-4.199, 8.652, -15.897], [2.358, 4.219, -15.88], [-4.805, 5.234, -13.796], [-7.846, 5.35, -13.766], [-1.41, 5.744, -13.764], [1.648, 5.648, -13.739], [0.131, 3.051, -13.234], [-2.929, 3.157, -13.215], [-6.302, 7.855, -13.216], [-3.288, 7.769, -13.183], [-6.225, 9.976, -11.246], [-6.238, 4.992, -11.25], [0.016, 5.064, -11.239], [-3.103, 5.116, -11.242], [0.02, 3.152, -11.175], [-3.089, 3.183, -11.177], [-6.231, 8.056, -11.162], [-3.127, 8.038, -11.151], [1.564, 5.621, -10.307], [-7.781, 5.564, -10.305], [-1.533, 5.633, -10.306], [-1.536, 2.531, -10.336], [-4.687, 5.568, -10.299], [-4.639, 2.539, -10.322], [-7.778, 7.45, -10.317], [-4.69, 7.45, -10.298], [1.554, 4.987, -8.526], [-1.55, 3.101, -8.526], [-1.547, 4.998, -8.525], [1.551, 3.086, -8.522], [-7.771, 4.972, -8.515], [-4.656, 3.091, -8.511], [-4.664, 4.98, -8.511], [-4.665, 8.051, -8.507], [-3.105, 5.575, -7.625], [0.006, 5.58, -7.623], [-0.003, 0.601, -7.622], [-6.22, 5.569, -7.618], [-3.1, 2.506, -7.627], [-0.003, 2.502, -7.627], [-3.105, 7.472, -7.623], [-6.22, 7.468, -7.619], [-3.105, 4.988, -5.831], [-3.105, 3.089, -5.827], [0.001, 4.989, -5.832], [-0.0, 3.089, -5.828], [-6.213, 4.985, -5.827], [-3.106, 8.061, -5.825], [-0.001, 0.014, -5.83], [-6.213, 8.062, -5.825], [-4.659, 2.501, -4.931], [-1.553, 5.576, -4.931], [-1.553, 2.501, -4.931], [1.553, 5.576, -4.931], [-4.659, 7.475, -4.931], [-4.659, 5.576, -4.931], [1.553, 2.501, -4.931], [-7.765, 5.576, -4.931], [-1.553, 4.988, -3.138], [-1.553, 3.089, -3.138], [1.553, 4.988, -3.138], [1.553, 3.089, -3.138], [-4.659, 4.988, -3.138], [-4.659, 3.089, -3.138], [-7.765, 4.988, -3.138], [-4.659, 8.062, -3.138], [-3.106, 2.501, -2.242], [0.0, 5.576, -2.242], [0.0, 2.501, -2.242], [0.0, 0.602, -2.242], [-3.106, 7.475, -2.242], [-3.106, 5.576, -2.242], [-6.212, 7.475, -2.242], [-6.212, 5.576, -2.242], [0.0, 4.988, -0.448], [0.0, 3.089, -0.448], [0.0, 0.014, -0.448], [-6.212, 8.062, -0.448], [-3.106, 4.988, -0.448], [-3.106, 3.089, -0.448], [-6.212, 4.988, -0.448], [-3.106, 8.062, -0.448], [-1.553, 2.501, 0.448], [1.553, 5.576, 0.448], [1.553, 2.501, 0.448], [-7.765, 5.576, 0.448], [-4.659, 2.501, 0.448], [-1.553, 5.576, 0.448], [-4.659, 7.475, 0.448], [-4.659, 5.576, 0.448], [1.553, 4.988, 2.242], [1.553, 3.089, 2.242], [-7.765, 4.988, 2.242], [-4.659, 8.062, 2.242], [-1.553, 4.988, 2.242], [-1.553, 3.089, 2.242], [-4.659, 4.988, 2.242], [-4.659, 3.089, 2.242], [0.0, 2.501, 3.138], [0.0, 0.602, 3.138], [-6.212, 7.475, 3.138], [-6.212, 5.576, 3.138], [-3.106, 2.501, 3.138], [0.0, 5.576, 3.138], [-3.106, 7.475, 3.138], [-3.106, 5.576, 3.138], [0.0, 0.014, 4.931], [-6.212, 8.062, 4.931], [-6.212, 4.988, 4.931], [-3.106, 8.062, 4.931], [0.0, 4.988, 4.931], [0.0, 3.089, 4.931], [-3.106, 4.988, 4.931], [-3.106, 3.089, 4.931], [1.554, 2.501, 5.831], [-7.764, 5.576, 5.828], [-4.658, 7.476, 5.832], [-4.659, 5.576, 5.829], [-1.554, 2.498, 5.827], [1.553, 5.574, 5.826], [-4.66, 2.501, 5.83], [-1.554, 5.576, 5.825], [-1.56, 4.982, 7.619], [1.556, 4.986, 7.624], [-4.661, 4.99, 7.628], [-7.757, 4.994, 7.628], [-1.559, 3.084, 7.618], [-4.66, 3.089, 7.622], [-4.652, 8.067, 7.624], [1.555, 3.089, 7.625], [-0.005, 5.565, 8.508], [-0.004, 2.494, 8.512], [0.004, 0.606, 8.513], [-3.111, 2.486, 8.514], [-6.205, 7.486, 8.527], [-3.106, 5.574, 8.522], [-6.207, 5.589, 8.527], [-3.103, 7.475, 8.527], [-0.028, 4.966, 10.299], [-3.117, 4.965, 10.317], [-9.292, 5.029, 10.325], [-0.027, 3.085, 10.3], [-6.193, 5.018, 10.338], [-6.189, 8.123, 10.308], [-3.12, 3.079, 10.303], [-3.093, 8.108, 10.31], [1.536, 5.557, 11.153], [-1.569, 5.57, 11.165], [-7.743, 5.675, 11.179], [-4.637, 5.638, 11.174], [1.558, 2.631, 11.242], [-4.641, 7.548, 11.24], [-1.579, 2.512, 11.25], [-1.562, 7.491, 11.249], [1.373, 5.29, 13.181], [-1.636, 5.367, 13.218], [-7.579, 5.654, 13.224], [-4.525, 5.535, 13.235], [-3.016, 8.125, 13.734], [-6.053, 8.246, 13.756], [-3.19, 2.861, 13.771], [-0.131, 2.756, 13.798], [-2.318, 6.671, 15.884], [-0.005, 0.467, 15.867], [0.45, 6.122, 15.919], [1.565, 2.942, 15.96], [-3.917, 4.172, 15.919], [-6.667, 4.715, 15.904], [-5.068, 7.169, 15.939], [-1.162, 3.677, 16.035], [-7.19, 6.289, 18.283], [-5.654, 8.803, 18.258], [0.996, 4.54, 18.291], [-1.74, 5.114, 18.267], [-4.482, 5.71, 18.23], [-0.56, 1.999, 18.303], [-3.295, 2.61, 18.259], [-2.929, 8.201, 18.211], [1.561, 2.924, 20.645], [0.004, 0.456, 20.628], [0.37, 6.024, 20.62], [-2.363, 6.584, 20.582], [-5.033, 7.289, 20.578], [-1.181, 3.54, 20.634], [-3.912, 4.15, 20.587], [-6.597, 4.835, 20.577]]}}, {"contact_face": "(110)", "contact_strains_percent": [6.5, -5.9], "area_angstrom2": 46.3, "formula": "Al54N54Nb36", "electron_barrier_eV": 2.72, "hole_barrier_eV": 2.89, "interface_energy_J_per_m2": 2.02, "k_mesh": [6, 4, 1], "largest_force_eV_per_angstrom": 0.087, "relaxation_settled": true, "thickest_mixed_layer_angstrom": 0.0, "contact_atoms": 36, "contact_atoms_over_3.6_angstrom_from_the_semiconductors": 24, "structure_from_the_learned_potential": {"lattice_angstrom": [[3.106, 4.974, 0.0], [-6.212, 4.974, 0.0], [-3.102, 2.472, 38.964]], "species": ["Nb", "Nb", "Nb", "Nb", "Nb", "Nb", "Nb", "Nb", "Nb", "Nb", "Nb", "Nb", "Al", "Al", "Al", "N", "N", "N", "N", "N", "Al", "N", "Al", "Al", "Al", "N", "N", "Al", "N", "Al", "N", "N", "N", "Al", "Al", "Al", "Al", "N", "Al", "N", "Al", "N", "Al", "N", "Al", "N", "Al", "N", "Al", "N", "Al", "N", "Al", "N", "Al", "N", "Al", "N", "Al", "N", "Al", "N", "Al", "N", "Al", "N", "Al", "N", "Al", "N", "Al", "N", "Al", "N", "Al", "N", "Al", "N", "Al", "N", "Al", "N", "Al", "N", "Al", "N", "Al", "N", "Al", "N", "Al", "N", "Al", "N", "Al", "N", "Al", "Al", "Al", "N", "N", "N", "N", "Al", "Al", "N", "N", "Al", "Al", "Al", "N", "Al", "N", "N", "N", "N", "N", "Al", "Al", "Al", "Nb", "Nb", "Nb", "Nb", "Nb", "Nb", "Nb", "Nb", "Nb", "Nb", "Nb", "Nb", "Nb", "Nb", "Nb", "Nb", "Nb", "Nb", "Nb", "Nb", "Nb", "Nb", "Nb", "Nb"], "cartesian_positions_angstrom": [[0.504, 1.39, -15.952], [-2.133, 2.048, -15.916], [-0.517, 4.505, -15.918], [-3.101, 5.429, -15.931], [2.116, 3.848, -15.885], [-1.563, 7.925, -15.874], [-4.809, 5.179, -13.757], [1.547, 5.476, -13.726], [-1.398, 5.754, -13.704], [-2.89, 3.194, -13.252], [0.022, 2.956, -13.224], [-3.308, 7.722, -13.209], [-3.126, 9.937, -11.224], [0.004, 4.996, -11.219], [-3.106, 5.082, -11.199], [-3.086, 3.176, -11.191], [-0.001, 3.095, -11.172], [-3.122, 8.025, -11.166], [-1.528, 5.616, -10.331], [1.548, 5.579, -10.33], [-1.528, 7.501, -10.323], [-4.689, 5.565, -10.318], [-1.56, 2.499, -10.318], [-4.679, 7.45, -10.289], [-1.549, 4.984, -8.51], [-1.554, 3.086, -8.534], [-1.55, 8.057, -8.53], [1.551, 4.976, -8.503], [1.548, 3.081, -8.519], [-4.664, 4.972, -8.496], [-3.105, 5.572, -7.634], [0.001, 5.574, -7.63], [-0.005, 0.598, -7.627], [-3.104, 7.47, -7.618], [0.001, 7.473, -7.617], [-0.005, 2.497, -7.613], [-3.105, 4.987, -5.821], [-3.106, 3.089, -5.837], [-0.001, 0.012, -5.818], [-3.105, 8.061, -5.837], [0.0, 4.987, -5.82], [-0.001, 3.089, -5.835], [-1.553, 7.475, -4.931], [-1.553, 5.576, -4.931], [1.553, 2.501, -4.931], [-4.659, 5.576, -4.931], [-1.553, 2.501, -4.931], [1.553, 5.576, -4.931], [-1.553, 4.988, -3.138], [-1.553, 3.089, -3.138], [-4.659, 4.988, -3.138], [-1.553, 8.062, -3.138], [1.553, 4.988, -3.138], [1.553, 3.089, -3.138], [-3.106, 2.501, -2.242], [0.0, 5.576, -2.242], [-3.106, 7.475, -2.242], [-3.106, 5.576, -2.242], [0.0, 2.501, -2.242], [0.0, 0.602, -2.242], [0.0, 4.988, -0.448], [0.0, 3.089, -0.448], [-3.106, 4.988, -0.448], [-3.106, 3.089, -0.448], [0.0, 0.014, -0.448], [-3.106, 8.062, -0.448], [-1.553, 2.501, 0.448], [1.553, 5.576, 0.448], [-1.553, 7.475, 0.448], [-1.553, 5.576, 0.448], [1.553, 2.501, 0.448], [-4.659, 5.576, 0.448], [1.553, 4.988, 2.242], [1.553, 3.089, 2.242], [-1.553, 4.988, 2.242], [-1.553, 3.089, 2.242], [-4.659, 4.988, 2.242], [-1.553, 8.062, 2.242], [0.0, 2.501, 3.138], [0.0, 0.602, 3.138], [-3.106, 2.501, 3.138], [0.0, 5.576, 3.138], [-3.106, 7.475, 3.138], [-3.106, 5.576, 3.138], [0.0, 0.014, 4.931], [-3.106, 8.062, 4.931], [0.0, 4.988, 4.931], [0.0, 3.089, 4.931], [-3.106, 4.988, 4.931], [-3.106, 3.089, 4.931], [1.552, 2.5, 5.818], [-4.658, 5.575, 5.837], [-1.553, 2.501, 5.82], [1.551, 5.577, 5.835], [-1.552, 7.475, 5.821], [-1.553, 5.577, 5.836], [1.549, 4.986, 7.613], [-1.55, 4.988, 7.617], [-4.655, 4.985, 7.618], [1.55, 3.087, 7.626], [-1.55, 3.089, 7.629], [-1.55, 8.06, 7.633], [-0.003, 0.597, 8.519], [-3.108, 7.461, 8.495], [-0.0, 2.491, 8.503], [-3.102, 5.573, 8.53], [0.0, 5.575, 8.534], [0.006, 7.473, 8.509], [-3.124, 9.94, 10.289], [-0.005, 4.988, 10.319], [-3.132, 8.055, 10.317], [-3.079, 5.017, 10.324], [-3.078, 3.132, 10.329], [-0.003, 3.095, 10.329], [-4.673, 5.544, 11.167], [1.554, 5.586, 11.171], [-1.532, 5.666, 11.191], [-1.549, 7.573, 11.199], [-1.547, 2.514, 11.22], [-4.676, 7.456, 11.222], [-4.861, 5.237, 13.207], [1.575, 5.439, 13.221], [-1.333, 5.675, 13.249], [-2.951, 3.27, 13.712], [-0.005, 2.988, 13.73], [-3.251, 7.667, 13.759], [-3.111, 5.434, 15.877], [0.568, 1.356, 15.893], [-1.543, 7.909, 15.936], [-2.066, 2.011, 15.923], [-0.578, 4.529, 15.92], [2.061, 3.872, 15.957], [-5.165, 4.621, 18.302], [-3.606, 7.089, 18.303], [-0.002, 2.925, 18.296], [-2.609, 3.731, 18.299], [1.553, 5.414, 18.29], [-1.048, 6.203, 18.302], [0.505, 1.225, 20.668], [2.049, 3.728, 20.67], [-0.507, 4.618, 20.67], [-3.106, 5.412, 20.68], [-2.053, 2.113, 20.666], [-1.555, 7.897, 20.674]]}, "structure_relaxed_in_r2scan": {"lattice_angstrom": [[3.106, 4.974, 0.0], [-6.212, 4.974, 0.0], [-3.107, 2.469, 38.911]], "species": ["Nb", "Nb", "Nb", "Nb", "Nb", "Nb", "Nb", "Nb", "Nb", "Nb", "Nb", "Nb", "Al", "Al", "Al", "N", "N", "N", "N", "N", "Al", "N", "Al", "Al", "Al", "N", "N", "Al", "N", "Al", "N", "N", "N", "Al", "Al", "Al", "Al", "N", "Al", "N", "Al", "N", "Al", "N", "Al", "N", "Al", "N", "Al", "N", "Al", "N", "Al", "N", "Al", "N", "Al", "N", "Al", "N", "Al", "N", "Al", "N", "Al", "N", "Al", "N", "Al", "N", "Al", "N", "Al", "N", "Al", "N", "Al", "N", "Al", "N", "Al", "N", "Al", "N", "Al", "N", "Al", "N", "Al", "N", "Al", "N", "Al", "N", "Al", "N", "Al", "Al", "Al", "N", "N", "N", "N", "Al", "Al", "N", "N", "Al", "Al", "Al", "N", "Al", "N", "N", "N", "N", "N", "Al", "Al", "Al", "Nb", "Nb", "Nb", "Nb", "Nb", "Nb", "Nb", "Nb", "Nb", "Nb", "Nb", "Nb", "Nb", "Nb", "Nb", "Nb", "Nb", "Nb", "Nb", "Nb", "Nb", "Nb", "Nb", "Nb"], "cartesian_positions_angstrom": [[0.484, 1.399, -15.994], [-2.11, 2.074, -15.92], [-0.505, 4.506, -15.915], [-3.083, 5.441, -15.915], [2.104, 3.841, -15.921], [-1.552, 7.934, -15.789], [-4.769, 5.228, -13.771], [1.555, 5.499, -13.75], [-1.425, 5.789, -13.707], [-2.828, 3.182, -13.261], [0.028, 2.97, -13.212], [-3.357, 7.777, -13.214], [-3.129, 9.962, -11.242], [0.008, 5.026, -11.23], [-3.105, 5.097, -11.236], [-3.088, 3.17, -11.192], [0.002, 3.118, -11.152], [-3.124, 8.044, -11.16], [-1.534, 5.631, -10.312], [1.552, 5.596, -10.304], [-1.531, 7.513, -10.335], [-4.685, 5.572, -10.299], [-1.558, 2.508, -10.328], [-4.677, 7.455, -10.298], [-1.55, 4.996, -8.528], [-1.554, 3.097, -8.523], [-1.55, 8.065, -8.517], [1.552, 4.984, -8.517], [1.551, 3.088, -8.509], [-4.664, 4.98, -8.512], [-3.105, 5.576, -7.626], [0.001, 5.578, -7.622], [-0.004, 0.603, -7.618], [-3.103, 7.474, -7.626], [0.001, 7.478, -7.626], [-0.005, 2.502, -7.622], [-3.105, 4.988, -5.832], [-3.106, 3.089, -5.827], [-0.001, 0.014, -5.828], [-3.105, 8.062, -5.827], [-0.0, 4.989, -5.83], [-0.001, 3.09, -5.826], [-1.553, 7.475, -4.931], [-1.553, 5.576, -4.931], [1.553, 2.501, -4.931], [-4.659, 5.576, -4.931], [-1.553, 2.501, -4.931], [1.553, 5.576, -4.931], [-1.553, 4.988, -3.138], [-1.553, 3.089, -3.138], [-4.659, 4.988, -3.138], [-1.553, 8.062, -3.138], [1.553, 4.988, -3.138], [1.553, 3.089, -3.138], [-3.106, 2.501, -2.242], [0.0, 5.576, -2.242], [-3.106, 7.475, -2.242], [-3.106, 5.576, -2.242], [0.0, 2.501, -2.242], [0.0, 0.602, -2.242], [0.0, 4.988, -0.448], [0.0, 3.089, -0.448], [-3.106, 4.988, -0.448], [-3.106, 3.089, -0.448], [0.0, 0.014, -0.448], [-3.106, 8.062, -0.448], [-1.553, 2.501, 0.448], [1.553, 5.576, 0.448], [-1.553, 7.475, 0.448], [-1.553, 5.576, 0.448], [1.553, 2.501, 0.448], [-4.659, 5.576, 0.448], [1.553, 4.988, 2.242], [1.553, 3.089, 2.242], [-1.553, 4.988, 2.242], [-1.553, 3.089, 2.242], [-4.659, 4.988, 2.242], [-1.553, 8.062, 2.242], [0.0, 2.501, 3.138], [0.0, 0.602, 3.138], [-3.106, 2.501, 3.138], [0.0, 5.576, 3.138], [-3.106, 7.475, 3.138], [-3.106, 5.576, 3.138], [0.0, 0.014, 4.931], [-3.106, 8.062, 4.931], [0.0, 4.988, 4.931], [0.0, 3.089, 4.931], [-3.106, 4.988, 4.931], [-3.106, 3.089, 4.931], [1.552, 2.5, 5.828], [-4.658, 5.574, 5.828], [-1.553, 2.501, 5.83], [1.552, 5.576, 5.827], [-1.552, 7.474, 5.832], [-1.552, 5.575, 5.828], [1.548, 4.987, 7.623], [-1.551, 4.99, 7.627], [-4.656, 4.986, 7.626], [1.55, 3.087, 7.619], [-1.552, 3.089, 7.623], [-1.552, 8.061, 7.627], [-0.002, 0.598, 8.51], [-3.11, 7.465, 8.513], [-0.0, 2.495, 8.518], [-3.103, 5.576, 8.519], [-0.001, 5.581, 8.525], [0.004, 7.48, 8.529], [-3.124, 9.939, 10.3], [-0.004, 4.992, 10.33], [-3.131, 8.056, 10.301], [-3.084, 5.024, 10.336], [-3.086, 3.141, 10.314], [-0.001, 3.106, 10.305], [-4.676, 5.555, 11.162], [1.555, 5.602, 11.155], [-1.534, 5.654, 11.194], [-1.552, 7.581, 11.239], [-1.544, 2.537, 11.233], [-4.681, 7.473, 11.244], [-4.906, 5.289, 13.215], [1.582, 5.454, 13.215], [-1.277, 5.664, 13.262], [-2.978, 3.298, 13.711], [0.002, 3.009, 13.754], [-3.216, 7.714, 13.774], [-3.105, 5.442, 15.793], [0.551, 1.348, 15.925], [-1.531, 7.923, 15.919], [-2.059, 2.013, 15.918], [-0.559, 4.556, 15.924], [2.035, 3.88, 15.999], [-5.16, 4.637, 18.269], [-3.577, 7.083, 18.268], [0.006, 2.926, 18.272], [-2.633, 3.71, 18.23], [1.555, 5.429, 18.306], [-1.046, 6.174, 18.266], [0.506, 1.196, 20.649], [2.026, 3.706, 20.685], [-0.5, 4.633, 20.647], [-3.103, 5.423, 20.609], [-2.024, 2.105, 20.648], [-1.547, 7.896, 20.643]]}}, {"contact_face": "(100)", "contact_strains_percent": [0.4, -5.9], "area_angstrom2": 61.8, "formula": "Al80N80Nb48", "electron_barrier_eV": 2.27, "hole_barrier_eV": 3.34, "interface_energy_J_per_m2": 2.19, "k_mesh": [4, 4, 1], "largest_force_eV_per_angstrom": 0.089, "relaxation_settled": true, "thickest_mixed_layer_angstrom": 0.0, "contact_atoms": 48, "contact_atoms_over_3.6_angstrom_from_the_semiconductors": 24, "structure_from_the_learned_potential": {"lattice_angstrom": [[6.212, 0.0, 0.0], [0.0, 9.947, 0.0], [3.135, 4.193, 40.749]], "species": ["Nb", "Nb", "Nb", "Nb", "Nb", "Nb", "Nb", "Nb", "Nb", "Nb", "Nb", "Nb", "N", "N", "Al", "Al", "Al", "Al", "N", "N", "Al", "Al", "N", "N", "N", "N", "Al", "Al", "N", "N", "Al", "Al", "Al", "Al", "N", "N", "Al", "Al", "N", "N", "N", "N", "Al", "Al", "N", "N", "Al", "Al", "Al", "Al", "N", "N", "Al", "N", "Al", "N", "Al", "N", "Al", "N", "Al", "N", "Al", "N", "Al", "N", "Al", "N", "Al", "N", "Al", "N", "Al", "N", "Al", "N", "Al", "N", "Al", "N", "Al", "N", "Al", "N", "Al", "N", "Al", "N", "Al", "N", "Al", "N", "Al", "N", "Al", "N", "Al", "N", "Al", "N", "Al", "N", "Al", "N", "Al", "N", "Al", "N", "Al", "N", "Al", "N", "Al", "N", "Al", "N", "Al", "N", "Al", "N", "Al", "N", "Al", "N", "Al", "N", "Al", "N", "Al", "N", "Al", "N", "N", "N", "Al", "Al", "Al", "Al", "N", "N", "Al", "Al", "N", "N", "N", "N", "Al", "Al", "N", "N", "Al", "Al", "Al", "Al", "N", "N", "Al", "Al", "N", "N", "N", "N", "Al", "Al", "N", "N", "Al", "Al", "Al", "Al", "N", "N", "Nb", "Nb", "Nb", "Nb", "Nb", "Nb", "Nb", "Nb", "Nb", "Nb", "Nb", "Nb", "Nb", "Nb", "Nb", "Nb", "Nb", "Nb", "Nb", "Nb", "Nb", "Nb", "Nb", "Nb", "Nb", "Nb", "Nb", "Nb", "Nb", "Nb", "Nb", "Nb", "Nb", "Nb", "Nb", "Nb"], "cartesian_positions_angstrom": [[-0.002, 5.247, -16.172], [3.104, 5.247, -16.172], [3.106, 1.964, -16.104], [-0.0, 1.964, -16.104], [3.105, 8.522, -16.056], [-0.001, 8.522, -16.056], [1.553, 3.762, -14.425], [4.659, 3.762, -14.425], [1.551, 0.326, -14.352], [4.657, 0.326, -14.352], [1.552, 6.696, -14.324], [4.658, 6.696, -14.324], [-0.0, 5.201, -13.619], [3.106, 5.201, -13.619], [3.109, 8.388, -12.952], [0.003, 8.388, -12.952], [3.108, 2.184, -12.907], [0.002, 2.184, -12.907], [3.104, 0.336, -12.799], [-0.002, 0.336, -12.799], [-0.0, 4.934, -11.468], [3.106, 4.934, -11.468], [-0.0, 3.045, -11.225], [3.106, 3.046, -11.225], [6.21, 8.11, -11.089], [3.104, 8.11, -11.089], [3.104, 9.981, -10.953], [-0.002, 9.981, -10.953], [1.552, 5.538, -10.539], [4.658, 5.538, -10.539], [4.657, 7.438, -10.322], [1.551, 7.439, -10.322], [4.658, 2.52, -10.276], [1.552, 2.52, -10.276], [4.657, 0.645, -10.178], [1.551, 0.646, -10.178], [4.658, 4.988, -8.594], [1.552, 4.988, -8.594], [4.658, 3.11, -8.522], [1.552, 3.11, -8.522], [4.658, 8.03, -8.52], [1.552, 8.03, -8.52], [4.658, 9.937, -8.418], [1.552, 9.937, -8.418], [6.211, 5.566, -7.693], [3.105, 5.566, -7.693], [6.211, 7.457, -7.62], [3.105, 7.458, -7.62], [6.211, 2.51, -7.609], [3.106, 2.51, -7.609], [6.211, 0.603, -7.579], [3.105, 0.603, -7.579], [3.106, 0.006, -5.796], [3.106, 8.053, -5.836], [3.106, 4.991, -5.842], [3.106, 3.096, -5.834], [6.212, 0.006, -5.796], [6.212, 8.053, -5.836], [6.212, 4.991, -5.842], [6.212, 3.096, -5.834], [1.553, 7.475, -4.931], [1.553, 5.576, -4.931], [1.553, 2.501, -4.931], [1.553, 0.602, -4.931], [4.659, 7.475, -4.931], [4.659, 5.576, -4.931], [4.659, 2.501, -4.931], [4.659, 0.602, -4.931], [4.659, 0.014, -3.138], [4.659, 8.062, -3.138], [4.659, 4.988, -3.138], [4.659, 3.089, -3.138], [1.553, 0.014, -3.138], [1.553, 8.062, -3.138], [1.553, 4.988, -3.138], [1.553, 3.089, -3.138], [3.106, 7.475, -2.242], [3.106, 5.576, -2.242], [3.106, 2.501, -2.242], [3.106, 0.602, -2.242], [6.212, 7.475, -2.242], [6.212, 5.576, -2.242], [6.212, 2.501, -2.242], [6.212, 0.602, -2.242], [6.212, 0.014, -0.448], [6.212, 8.062, -0.448], [6.212, 4.988, -0.448], [6.212, 3.089, -0.448], [3.106, 0.014, -0.448], [3.106, 8.062, -0.448], [3.106, 4.988, -0.448], [3.106, 3.089, -0.448], [4.659, 7.475, 0.448], [4.659, 5.576, 0.448], [4.659, 2.501, 0.448], [4.659, 0.602, 0.448], [1.553, 7.475, 0.448], [1.553, 5.576, 0.448], [1.553, 2.501, 0.448], [1.553, 0.602, 0.448], [1.553, 0.014, 2.242], [1.553, 8.062, 2.242], [1.553, 4.988, 2.242], [1.553, 3.089, 2.242], [4.659, 0.014, 2.242], [4.659, 8.062, 2.242], [4.659, 4.988, 2.242], [4.659, 3.089, 2.242], [6.212, 7.475, 3.138], [6.212, 5.576, 3.138], [6.212, 2.501, 3.138], [6.212, 0.602, 3.138], [3.106, 7.475, 3.138], [3.106, 5.576, 3.138], [3.106, 2.501, 3.138], [3.106, 0.602, 3.138], [3.106, 0.014, 4.931], [3.106, 8.062, 4.931], [3.106, 4.988, 4.931], [3.106, 3.089, 4.931], [6.212, 0.014, 4.931], [6.212, 8.062, 4.931], [6.212, 4.988, 4.931], [6.212, 3.089, 4.931], [1.553, 7.479, 5.842], [1.553, 5.584, 5.834], [1.553, 2.494, 5.796], [1.553, 0.594, 5.836], [4.659, 7.479, 5.842], [4.658, 5.584, 5.834], [4.659, 2.494, 5.796], [4.658, 0.593, 5.836], [1.554, 3.092, 7.579], [4.66, 3.092, 7.578], [1.554, 4.999, 7.608], [4.66, 4.999, 7.608], [4.66, 9.946, 7.62], [1.554, 9.946, 7.62], [4.66, 8.055, 7.693], [1.554, 8.055, 7.693], [3.107, 2.479, 8.418], [0.001, 2.479, 8.418], [3.106, 0.572, 8.52], [6.212, 0.572, 8.52], [0.0, 5.6, 8.52], [3.106, 5.6, 8.52], [3.107, 7.478, 8.594], [0.001, 7.478, 8.594], [3.107, 3.135, 10.177], [0.001, 3.135, 10.177], [3.107, 5.01, 10.274], [0.002, 5.01, 10.274], [3.107, 9.929, 10.323], [0.001, 9.929, 10.323], [0.002, 8.027, 10.539], [3.108, 8.027, 10.539], [1.554, 2.526, 10.952], [4.66, 2.526, 10.952], [1.553, 0.654, 11.091], [4.659, 0.654, 11.091], [4.66, 5.535, 11.223], [1.554, 5.535, 11.223], [4.662, 7.422, 11.467], [1.556, 7.422, 11.467], [1.556, 2.83, 12.798], [4.662, 2.83, 12.798], [1.556, 4.678, 12.908], [4.661, 4.678, 12.908], [1.56, 0.937, 12.954], [4.666, 0.937, 12.954], [1.555, 7.694, 13.622], [4.661, 7.694, 13.622], [3.111, 9.184, 14.32], [0.005, 9.184, 14.32], [0.001, 2.819, 14.355], [3.107, 2.819, 14.355], [0.002, 6.257, 14.428], [3.108, 6.257, 14.428], [1.558, 1.078, 16.056], [4.664, 1.078, 16.056], [4.662, 4.466, 16.113], [1.556, 4.466, 16.113], [1.557, 7.751, 16.172], [4.663, 7.751, 16.172], [0.007, 2.767, 17.766], [0.008, 9.415, 17.771], [0.006, 6.082, 17.813], [3.113, 2.767, 17.766], [3.114, 9.415, 17.771], [3.112, 6.082, 17.813], [4.673, 4.428, 19.536], [4.674, 1.123, 19.505], [4.674, 7.754, 19.528], [1.567, 4.428, 19.536], [1.568, 1.123, 19.505], [1.568, 7.754, 19.528], [3.127, 6.095, 21.236], [3.128, 2.783, 21.237], [3.128, 9.426, 21.211], [0.022, 6.095, 21.236], [0.022, 2.783, 21.237], [0.022, 9.426, 21.211], [1.579, 7.765, 22.942], [1.58, 4.445, 22.993], [1.58, 1.146, 22.969], [4.685, 7.765, 22.942], [4.686, 4.445, 22.993], [4.686, 1.146, 22.969]]}, "structure_relaxed_in_r2scan": {"lattice_angstrom": [[6.212, 0.0, 0.0], [0.0, 9.947, 0.0], [3.123, 4.162, 40.645]], "species": ["Nb", "Nb", "Nb", "Nb", "Nb", "Nb", "Nb", "Nb", "Nb", "Nb", "Nb", "Nb", "N", "N", "Al", "Al", "Al", "Al", "N", "N", "Al", "Al", "N", "N", "N", "N", "Al", "Al", "N", "N", "Al", "Al", "Al", "Al", "N", "N", "Al", "Al", "N", "N", "N", "N", "Al", "Al", "N", "N", "Al", "Al", "Al", "Al", "N", "N", "Al", "N", "Al", "N", "Al", "N", "Al", "N", "Al", "N", "Al", "N", "Al", "N", "Al", "N", "Al", "N", "Al", "N", "Al", "N", "Al", "N", "Al", "N", "Al", "N", "Al", "N", "Al", "N", "Al", "N", "Al", "N", "Al", "N", "Al", "N", "Al", "N", "Al", "N", "Al", "N", "Al", "N", "Al", "N", "Al", "N", "Al", "N", "Al", "N", "Al", "N", "Al", "N", "Al", "N", "Al", "N", "Al", "N", "Al", "N", "Al", "N", "Al", "N", "Al", "N", "Al", "N", "Al", "N", "Al", "N", "N", "N", "Al", "Al", "Al", "Al", "N", "N", "Al", "Al", "N", "N", "N", "N", "Al", "Al", "N", "N", "Al", "Al", "Al", "Al", "N", "N", "Al", "Al", "N", "N", "N", "N", "Al", "Al", "N", "N", "Al", "Al", "Al", "Al", "N", "N", "Nb", "Nb", "Nb", "Nb", "Nb", "Nb", "Nb", "Nb", "Nb", "Nb", "Nb", "Nb", "Nb", "Nb", "Nb", "Nb", "Nb", "Nb", "Nb", "Nb", "Nb", "Nb", "Nb", "Nb", "Nb", "Nb", "Nb", "Nb", "Nb", "Nb", "Nb", "Nb", "Nb", "Nb", "Nb", "Nb"], "cartesian_positions_angstrom": [[-0.003, 5.255, -16.174], [3.103, 5.255, -16.174], [3.104, 1.984, -16.09], [-0.002, 1.984, -16.09], [3.104, 8.513, -16.04], [-0.002, 8.513, -16.04], [1.553, 3.797, -14.415], [4.659, 3.797, -14.415], [1.553, 0.315, -14.385], [4.659, 0.315, -14.385], [1.553, 6.685, -14.31], [4.659, 6.685, -14.31], [0.0, 5.211, -13.533], [3.106, 5.211, -13.533], [3.106, 8.401, -12.957], [-0.0, 8.401, -12.957], [3.106, 2.19, -12.928], [-0.0, 2.19, -12.928], [3.106, 0.343, -12.785], [-0.0, 0.343, -12.785], [-0.0, 4.934, -11.483], [3.106, 4.934, -11.483], [-0.0, 3.039, -11.223], [3.106, 3.039, -11.223], [6.212, 8.126, -11.082], [3.106, 8.126, -11.082], [3.106, 9.992, -10.954], [-0.0, 9.992, -10.954], [1.553, 5.539, -10.517], [4.659, 5.539, -10.517], [4.659, 7.442, -10.335], [1.553, 7.442, -10.335], [4.659, 2.532, -10.287], [1.553, 2.532, -10.287], [4.659, 0.657, -10.168], [1.553, 0.657, -10.168], [4.659, 4.997, -8.618], [1.553, 4.997, -8.618], [4.659, 3.116, -8.514], [1.553, 3.116, -8.514], [4.659, 8.037, -8.512], [1.553, 8.037, -8.512], [4.659, 9.942, -8.428], [1.553, 9.942, -8.428], [6.212, 5.57, -7.689], [3.106, 5.57, -7.688], [6.212, 7.46, -7.625], [3.106, 7.46, -7.625], [6.212, 2.517, -7.617], [3.106, 2.517, -7.617], [6.212, 0.608, -7.574], [3.106, 0.608, -7.574], [3.106, 0.007, -5.802], [3.106, 8.055, -5.83], [3.106, 4.992, -5.855], [3.106, 3.096, -5.828], [6.212, 0.007, -5.802], [6.212, 8.055, -5.83], [6.212, 4.992, -5.855], [6.212, 3.096, -5.829], [1.553, 7.475, -4.931], [1.553, 5.576, -4.931], [1.553, 2.501, -4.931], [1.553, 0.602, -4.931], [4.659, 7.475, -4.931], [4.659, 5.576, -4.931], [4.659, 2.501, -4.931], [4.659, 0.602, -4.931], [4.659, 0.014, -3.138], [4.659, 8.062, -3.138], [4.659, 4.988, -3.138], [4.659, 3.089, -3.138], [1.553, 0.014, -3.138], [1.553, 8.062, -3.138], [1.553, 4.988, -3.138], [1.553, 3.089, -3.138], [3.106, 7.475, -2.242], [3.106, 5.576, -2.242], [3.106, 2.501, -2.242], [3.106, 0.602, -2.242], [6.212, 7.475, -2.242], [6.212, 5.576, -2.242], [6.212, 2.501, -2.242], [6.212, 0.602, -2.242], [6.212, 0.014, -0.448], [6.212, 8.062, -0.448], [6.212, 4.988, -0.448], [6.212, 3.089, -0.448], [3.106, 0.014, -0.448], [3.106, 8.062, -0.448], [3.106, 4.988, -0.448], [3.106, 3.089, -0.448], [4.659, 7.475, 0.448], [4.659, 5.576, 0.448], [4.659, 2.501, 0.448], [4.659, 0.602, 0.448], [1.553, 7.475, 0.448], [1.553, 5.576, 0.448], [1.553, 2.501, 0.448], [1.553, 0.602, 0.448], [1.553, 0.014, 2.242], [1.553, 8.062, 2.242], [1.553, 4.988, 2.242], [1.553, 3.089, 2.242], [4.659, 0.014, 2.242], [4.659, 8.062, 2.242], [4.659, 4.988, 2.242], [4.659, 3.089, 2.242], [6.212, 7.475, 3.138], [6.212, 5.576, 3.138], [6.212, 2.501, 3.138], [6.212, 0.602, 3.138], [3.106, 7.475, 3.138], [3.106, 5.576, 3.138], [3.106, 2.501, 3.138], [3.106, 0.602, 3.138], [3.106, 0.014, 4.931], [3.106, 8.062, 4.931], [3.106, 4.988, 4.931], [3.106, 3.089, 4.931], [6.212, 0.014, 4.931], [6.212, 8.062, 4.931], [6.212, 4.988, 4.931], [6.212, 3.089, 4.931], [1.553, 7.481, 5.856], [1.553, 5.584, 5.828], [1.553, 2.495, 5.803], [1.553, 0.596, 5.83], [4.659, 7.481, 5.856], [4.659, 5.584, 5.828], [4.659, 2.495, 5.803], [4.659, 0.596, 5.83], [1.553, 3.098, 7.574], [4.659, 3.098, 7.574], [1.553, 5.007, 7.617], [4.659, 5.007, 7.617], [4.659, 9.951, 7.627], [1.553, 9.951, 7.627], [4.659, 8.06, 7.689], [1.553, 8.06, 7.689], [3.106, 2.486, 8.43], [0.0, 2.486, 8.43], [3.106, 0.581, 8.515], [6.212, 0.581, 8.515], [0.0, 5.608, 8.513], [3.106, 5.608, 8.513], [3.106, 7.489, 8.618], [0.0, 7.489, 8.618], [3.107, 3.15, 10.169], [0.001, 3.15, 10.169], [3.107, 5.024, 10.286], [0.001, 5.024, 10.286], [3.107, 9.936, 10.34], [0.001, 9.936, 10.34], [0.001, 8.033, 10.517], [3.107, 8.033, 10.517], [1.554, 2.538, 10.957], [4.66, 2.538, 10.957], [1.554, 0.673, 11.088], [4.66, 0.673, 11.088], [4.66, 5.534, 11.221], [1.554, 5.534, 11.221], [4.66, 7.428, 11.483], [1.554, 7.428, 11.483], [1.555, 2.84, 12.788], [4.661, 2.84, 12.788], [1.554, 4.685, 12.923], [4.66, 4.685, 12.923], [1.554, 0.952, 12.965], [4.66, 0.952, 12.965], [1.554, 7.698, 13.532], [4.66, 7.698, 13.532], [3.108, 9.166, 14.298], [0.002, 9.166, 14.298], [0.001, 2.838, 14.389], [3.107, 2.838, 14.389], [0.002, 6.277, 14.428], [3.107, 6.277, 14.428], [1.559, 1.062, 16.028], [4.665, 1.062, 16.028], [4.665, 4.476, 16.114], [1.559, 4.476, 16.114], [1.56, 7.752, 16.168], [4.666, 7.752, 16.168], [0.009, 2.775, 17.745], [0.01, 9.419, 17.751], [0.01, 6.056, 17.807], [3.115, 2.775, 17.745], [3.116, 9.419, 17.751], [3.116, 6.056, 17.807], [4.671, 4.428, 19.512], [4.67, 1.098, 19.45], [4.671, 7.752, 19.472], [1.565, 4.428, 19.512], [1.564, 1.098, 19.45], [1.565, 7.752, 19.472], [3.119, 6.097, 21.184], [3.119, 2.76, 21.162], [3.119, 9.407, 21.159], [0.013, 6.097, 21.184], [0.013, 2.76, 21.162], [0.013, 9.407, 21.159], [1.566, 7.735, 22.859], [1.567, 4.421, 22.918], [1.566, 1.145, 22.866], [4.672, 7.735, 22.859], [4.673, 4.421, 22.918], [4.672, 1.145, 22.866]]}}], "run_times": ["structure search with the learned potential PET-MAD, 5 runs (96 to 208 atoms): 422 to 696 s each on 16 vCPUs (AMD EPYC).", "r²SCAN relaxation in our DFT code, 4 runs (96 to 208 atoms): 183 to 306 s each on 16 vCPUs (AMD EPYC, Intel Xeon).", "r²SCAN single point in our DFT code (96 atoms): 301 s on 16 vCPUs (AMD EPYC).", "r²SCAN single point in our DFT code, 3 runs (144 to 208 atoms): 144 to 187 s each on 16 vCPUs (AMD EPYC, Intel Xeon)."]}